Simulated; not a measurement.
{"formula": "Te3Se4", "space_group": "C2/m", "property": "Seebeck coefficient against doping and temperature", "of": {"carriers": "holes"}, "method": {"name": "Boltzmann equation at a constant relaxation time, on r²SCAN's bands with spin–orbit coupling and without rVV10", "program": "The DFT code and BoltzTraP2 26.3.1", "known_error": "In our tests on six undoped semimetals at 300 K, it had the wrong sign in four, and missed the measured coefficients by 9 to 177 μV/K. In later tests with the DFT code on ScAs and WSi₂, whose bands overlap by over 1 eV, it had the right signs, and missed their small coefficients by up to 7 μV/K. Our only test on a doped crystal whose bands overlap by over 0.1 eV in r²SCAN was Cu₃SbSe₄, which is really a semiconductor, and there it missed measured coefficients by up to 340 μV/K."}, "notes": ["Each mass is that of one parabolic band with as many holes and the same conductivity or Seebeck coefficient. Those are of the holes alone, and count the undoped crystal's own among them.", "The values without an axis are for grains of all orientations side by side. In so low a symmetry the axes are the conductivity's principal ones, which are found anew at each doping and temperature.", "While one sign of carrier conducts, the coefficient depends on how the relaxation time changes with energy, and not on its length. The second set of values has scattering in proportion to the density of states, which in doped crystals missed measurements by more, nearly always falling short, and sometimes had the wrong sign. Among undoped semimetals it had the measured sign in CoSi, NbP, NbAs, TaAs and ScAs, but on r²SCAN's bands not in Fe₂VAl.", "Doping only moves the Fermi level in the static crystal's bands, which is crude at 10²¹ per cm³. Phonon drag and polarons are left out, and whether the crystal can be so doped or so heated isn't calculated."], "caution": "Some of these results are doubtful; see the notes after them.", "structure": {"cell": {"a": 14.016, "b": 3.779, "c": 8.933, "beta": 116.45}, "sites": [["Te", "2a", 0, 0, 0], ["Te", "4i", 0.2936, 0, 0.3259], ["Se", "4i", 0.1092, 0, 0.45], ["Se", "4i", 0.3418, 0, 0.9466]], "relaxed_in": "r²SCAN+rVV10", "starting_structure": "a calculated one from the Open Quantum Materials Database"}, "values": {"net_doping_per_cm3": [1e+18, 1e+19, 1e+20, 1e+21], "seebeck_coefficient_microvolt_per_K": {"300 K": [0, 0, -1, -6], "600 K": [4, 4, 2, -3], "900 K": [10, 9, 9, 5]}, "seebeck_coefficient_with_scattering_by_density_of_states_microvolt_per_K": {"300 K": [-7, -7, -6, 0], "600 K": [-4, -4, -5, -10], "900 K": [-4, -4, -5, -11]}, "seebeck_coefficient_by_axis_microvolt_per_K": {"best conducting": {"300 K": [-1, -1, -2, -7], "600 K": [1, 1, 0, -6], "900 K": [4, 4, 4, 1]}, "second": {"300 K": [6, 6, 5, 4], "600 K": [16, 16, 16, 14], "900 K": [30, 30, 29, 26]}, "third": {"300 K": [-6, -6, -8, -26], "600 K": [-11, -12, -14, -34], "900 K": [-12, -12, -14, -27]}}, "conductivity_over_relaxation_time_1e18_per_ohm_m_s": {"300 K": [86, 86, 86, 81], "600 K": [83, 83, 83, 81], "900 K": [80, 81, 81, 82]}, "conductivity_over_relaxation_time_by_axis_1e18_per_ohm_m_s": {"best conducting": {"300 K": [140, 140, 140, 130], "600 K": [130, 130, 130, 130], "900 K": [130, 130, 130, 130]}, "second": {"300 K": [78, 78, 79, 82], "600 K": [76, 76, 77, 83], "900 K": [73, 73, 74, 82]}, "third": {"300 K": [40, 40, 40, 32], "600 K": [39, 39, 38, 32], "900 K": [37, 37, 37, 33]}}, "undoped_seebeck_coefficient_microvolt_per_K": {"300 K": 0, "600 K": 4, "900 K": 10}, "undoped_seebeck_coefficient_with_scattering_by_density_of_states_microvolt_per_K": {"300 K": -7, "600 K": -4, "900 K": -4}, "undoped_seebeck_coefficient_by_axis_microvolt_per_K": {"best conducting": {"300 K": -1, "600 K": 1, "900 K": 4}, "second": {"300 K": 6, "600 K": 16, "900 K": 30}, "third": {"300 K": -6, "600 K": -11, "900 K": -12}}, "undoped_conductivity_over_relaxation_time_1e18_per_ohm_m_s": {"300 K": 86, "600 K": 83, "900 K": 80}, "undoped_conductivity_over_relaxation_time_by_axis_1e18_per_ohm_m_s": {"best conducting": {"300 K": 140, "600 K": 130, "900 K": 130}, "second": {"300 K": 78, "600 K": 76, "900 K": 73}, "third": {"300 K": 40, "600 K": 39, "900 K": 37}}, "undoped_carriers_of_each_sign_per_cm3": {"300 K": 1e+21, "600 K": 1.1e+21, "900 K": 1.1e+21}, "fermi_level_below_the_valence_band_top_eV": {"300 K": [0.38, 0.39, 0.39, 0.49], "600 K": [0.38, 0.38, 0.39, 0.48], "900 K": [0.38, 0.38, 0.39, 0.48]}, "conductivity_mass_in_electron_masses": {"300 K": [0.67, 0.68, 0.68, 0.77], "600 K": [0.7, 0.7, 0.71, 0.8], "900 K": [0.74, 0.74, 0.75, 0.85]}, "seebeck_mass_in_electron_masses": {"300 K": [0.63, 0.63, 0.61, 0.6], "600 K": [0.69, 0.69, 0.68, 0.71], "900 K": [0.76, 0.76, 0.76, 0.8]}, "highest_power_factor_over_relaxation_time_1e10_W_per_m_K2_s": {"300 K": 0.0014, "600 K": 0.11, "900 K": 0.74}, "doping_at_that_power_factor_per_cm3": {"300 K": 1e+17, "600 K": 1e+17, "900 K": 1e+17}, "seebeck_coefficient_at_that_power_factor_microvolt_per_K": {"300 K": 0, "600 K": 4, "900 K": 10}, "overlap_of_these_bands_eV": 0.72}, "ground_state": {"method": "r²SCAN+rVV10", "program": "dft", "energy_above_hull_meV_per_atom": 127, "magnetic_order": "none"}, "notes_on_the_results": {"notes": ["The undoped crystal's own electrons and holes change the coefficient by 10 μV/K or more up to 10²¹ per cm³ at 300 K, up to 10²¹ at 600 K and up to 10²¹ at 900 K, and the second set's often at heavier doping and lower temperature too. Those values, of which some even have their sign reversed, hang on the overlap, and on giving electrons and holes the same relaxation time. r²SCAN can close a real gap. HSE06 gives these bands no gap.", "The bands have an overlap of 0.72 eV, against an overlap of 0.76 eV without spin–orbit coupling. A narrow gap or an overlap can change much with the method, and these results with it.", "Within 0.3 eV of their top, the valence bands have maxima at a point near k = (0, 0.07, 0) (2 valleys) and at a point near k = (1, 0.07, −0.5) (2 valleys, 0.15 eV lower). Here k is in the reciprocal axes of the conventional cell. Valleys with a barrier of under 15 meV between them count as one.", "BoltzTraP2 interpolated the bands from 623 k-points that symmetry leaves distinct, and misses further points in and around the overlap by about 4 meV.", "If the real crystal has a gap, even HSE06 may leave it too narrow or closed, since the structure was relaxed without one, which can move the bonds that set it.", "The undoped values hang on the overlap, and the coefficient above all on the assumption that electrons and holes have the same relaxation time. At 600 and 900 K the two sets disagree even in its sign, so the bands alone don't settle it.", "The highest power factor is sought among the dopings of 10¹⁷ to 10²¹ per cm³ that give the coefficient the carriers' own sign, and leave the Fermi level within 0.5 eV of the overlap. At 300, 600 and 900 K it is still rising at one of those limits. At 300, 600 and 900 K its coefficient is under 100 μV/K in size, so the carriers' own conduction of heat would leave a poor thermoelectric.", "The remaining notes are on the crystal's structure and ground state.", "The crystal's relaxation moved far from the starting structure."]}, "run_times": {"this_property": ["r²SCAN single point (7 atoms, 48 k-points): 9 s on 4 vCPUs (AMD EPYC).", "r²SCAN single point (7 atoms, 432 k-points): 11 s on 16 vCPUs (AMD EPYC).", "r²SCAN single point with band energies (7 atoms, 225 k-points, bands at 315 k-points): 16 s on 16 vCPUs (AMD EPYC).", "r²SCAN single point with band energies, 2 runs (7 atoms, 225 k-points): 19 s (bands at 30 k-points) and 20 s (bands at 24 k-points) on 4 vCPUs (AMD EPYC).", "r²SCAN+SOC single point with band energies, 4 runs (7 atoms, 240 k-points): from 19 s (bands at 41 k-points) to 74 s (bands at 264 k-points) on 16 vCPUs (AMD EPYC), summing to 3.0 min.", "BoltzTraP2, band interpolation and Boltzmann transport (7 atoms, 9 bands, 623 irreducible k-points): 30 s on 4 vCPUs (Intel Xeon).", "BoltzTraP2, band interpolation and search for valleys (7 atoms, 9 bands, 623 irreducible k-points): 24 s on 4 vCPUs (Intel Xeon).", "Together these used 61 vCPU-minutes."]}}